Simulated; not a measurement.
{"formula": "MnTa6C3S6", "space_group": "C2/m", "property": "plasma frequency and Fermi velocity", "method": {"name": "r²SCAN", "program": "The DFT code and BoltzTraP2 26.3.1", "known_error": "In our tests on 28 metals, its plasma frequencies missed the measured ones by 13% in the median and were mostly too high, most of all in the magnets Fe and FeSn, at 1.7 and 2.6 times the measured."}, "notes": ["BoltzTraP2 interpolated the bands from 2414 irreducible k-points. The sums over the Fermi surface are at 300 K, without spin–orbit coupling. The plasma frequency is Drude's, unscreened. All electrons are taken to have one mean free path λ, which isn't calculated. Correlations that make electrons heavier are left out.", "These are the figures of the magnetic order that is given, and can change much with that order.", "The remaining notes are on the crystal's structure and ground state.", "r²SCAN can give a metal moments that are too large, or that the real one lacks, and can choose the wrong order."], "values": {"plasma_frequency_eV": 3.83, "rms_fermi_velocity_1e5_m_per_s": 6.14, "resistivity_times_mean_free_path_1e-16_ohm_m2": 21.5, "lowest_plasma_frequency_eV": 1.14, "highest_plasma_frequency_eV": 4.76, "resistivity_times_mean_free_path_along_best_axis_1e-16_ohm_m2": 14.6, "resistivity_times_mean_free_path_along_worst_axis_1e-16_ohm_m2": 188}, "structure": {"cell": {"a": 5.746, "b": 9.956, "c": 9.005, "beta": 102.25}, "sites": [["Mn", "2a", 0, 0, 0], ["Ta", "4i", 0.1241, 0, 0.373], ["Ta", "8j", 0.1237, 0.3334, 0.3705], ["C", "2d", 0, 0.5, 0.5], ["C", "4h", 0, 0.1679, 0.5], ["S", "4i", 0.2738, 0, 0.8152], ["S", "8j", 0.2296, 0.1677, 0.1854]], "relaxed_in": "r²SCAN", "starting_structure": "a calculated one from the Materials Project"}, "ground_state": {"method": "r²SCAN", "program": "dft", "energy_above_hull_meV_per_atom": 0, "magnetic_order": "antiferromagnetic"}, "notes_on_the_results": {"notes": ["The plasma frequency is 4.76 eV along b, 4.48 along a and 1.14 normal to the ab plane, with a root mean square of 3.83. On their own k-mesh, these sums have 0.23 states per eV and atom at the Fermi level.", "The resistivity times λ is 14.6 × 10⁻¹⁶ Ω m² along b, 15.3 along a and 188 normal to the ab plane, with a harmonic mean of 21.5."]}, "run_times": {"this_property": ["r²SCAN single point with band energies, 17 runs (32 atoms, 243 k-points, spin-polarised): from 65 s (bands at 46 k-points) to 5.0 min (bands at 320 k-points) on 16 vCPUs (AMD EPYC), summing to 45 min.", "BoltzTraP2, band interpolation and Boltzmann transport, 5 runs (32 atoms, 16 bands): from 4 s (46 irreducible k-points) to 29 s (2,414 irreducible k-points) on 4 vCPUs (Intel Xeon), summing to 49 s.", "Together these used 12 vCPU-hours."]}}